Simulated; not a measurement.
{"formula": "C4H3N3O", "space_group": "Pna2_1", "property": "orbital make-up of the electronic states", "method": {"name": "r²SCAN+rVV10, with Löwdin's projections of the states", "program": "our DFT code", "known_error": "In our tests on 61 crystals, our DFT code and VASP agreed within 0.05 eV on a centre and 1 point on a share nine times in ten, but another choice of orbitals often changes a share by 10 to 60% of itself, and typically moves a centre by 0.1 eV, or by 0.3 for an early metal's d and 0.7 for a metal's p."}, "notes": ["Our DFT code projects the states on free atoms' orbitals, made orthogonal by Löwdin's method, and our own script averages over energy, so counts and shares are approximate.", "A shell's centre is the mean energy of the middle 80% of its filled states, over all its element's atoms, and its marks are the means around their 10% and 90% points. Its count includes its share of the bonds, so a formally empty shell has one too.", "Energies are from the valence-band top, and states are counted down to −12 eV. A shell may have gaps between its marks, so its centre is a mean and needn't be a level. Weight in a distant band can pull a mark far out, and the centre too.", "The shares of the highest filled and the lowest empty state are means over any states that are degenerate with them. Those within 0.3 eV can differ, since a flatter band nearby can outweigh that state.", "The rest of the states lies in shells that aren't named, such as most elements' outer s, or in no orbital, as between the atoms.", "The remaining notes are on the crystal's structure and ground state.", "In a crystal of molecules, the gap in r²SCAN+rVV10 was typically 35 to 45% narrower than by G₀W₀ in our tests."], "caution": "Some of these results are doubtful; see the notes after them.", "values": {"filled_shells": {"C 2p": {"electrons_per_atom": 2.3, "centre_eV": -5.73, "lower_mark_eV": -10.1, "upper_mark_eV": -1.1}, "H 1s": {"electrons_per_atom": 0.5, "centre_eV": -7.86, "lower_mark_eV": -11.0, "upper_mark_eV": -6.1}, "O 2p": {"electrons_per_atom": 4.7, "centre_eV": -3.77, "lower_mark_eV": -7.4, "upper_mark_eV": -0.9}, "N 2p": {"electrons_per_atom": 3.4, "centre_eV": -5.19, "lower_mark_eV": -9.6, "upper_mark_eV": -2.1}}, "shares_within_0.3_eV_of_the_valence_band_top_percent": {"C 2p": 53, "O 2p": 24, "N 2p": 21, "the rest": 1}, "shares_within_0.3_eV_of_the_conduction_band_bottom_percent": {"C 2p": 56, "N 2p": 36, "O 2p": 2, "the rest": 6}, "shares_of_the_highest_filled_state_percent": {"C 2p": 52, "O 2p": 24, "N 2p": 23, "the rest": 1}, "shares_of_the_lowest_empty_state_percent": {"C 2p": 54, "N 2p": 38, "O 2p": 1, "the rest": 7}}, "structure": {"cell": {"a": 12.636, "b": 9.628, "c": 3.55}, "sites": [["C", "4a", 0.1026, 0.2241, 0], ["C", "4a", 0.1451, 0.4295, 0.2608], ["C", "4a", 0.1645, 0.8676, 0.8865], ["C", "4a", 0.2343, 0.3422, 0.2516], ["H", "4a", 0.0107, 0.6157, 0.5383], ["H", "4a", 0.0564, 0.1436, 0.8659], ["H", "4a", 0.2427, 0.6386, 0.5209], ["O", "4a", 0.1328, 0.5513, 0.3853], ["N", "4a", 0.0651, 0.3494, 0.0982], ["N", "4a", 0.0805, 0.8911, 0.0033], ["N", "4a", 0.2034, 0.2165, 0.0918]], "relaxed_in": "r²SCAN+rVV10", "starting_structure": "a measured one from the Crystallography Open Database"}, "ground_state": {"method": "r²SCAN+rVV10", "program": "our DFT code", "energy_above_hull_meV_per_atom": 226, "magnetic_order": "none"}, "notes_on_the_results": {"notes": ["What a shell has below the lowest energy that is counted, as in the 2s bands of N, O and F, is left out, so its count can be short. That limit may run through a band here, so the marks and centres of C 2p and H 1s may depend on it."]}, "run_times": {"this_property": ["Our DFT code, r²SCAN+rVV10 single point with density of states (44 atoms, 63 k-points, 480-point k-mesh for the density of states): 3.0 min on 16 vCPUs (Intel Xeon)."]}}